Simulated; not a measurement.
{"formula": "Ba3Cr2O8", "space_group": "Cc", "property": "refractive index and optical absorption", "method": {"name": "r²SCAN+U by independent particles, moved to HSE06's gap, without excitons, local fields, phonons or spin–orbit coupling", "program": "dft", "known_error": "We have no test on magnets, and in our tests on 54 other crystals with direct gaps over 1.2 eV, it missed the refractive index measured below the gap by 3% on average."}, "notes": ["HSE06 can hold up moments and open a false gap in a compound that is really a metal, as many with one d electron or a mixed valence are.", "The onsets share the error of HSE06's gap. In our tests on 44 magnetic insulators of 3d metals, HSE06 missed the measured gap, mostly an edge of absorption, by 0.7 eV on average, and was usually too wide.", "Coordinates of k are in the reciprocal axes of the conventional cell.", "The remaining notes are on the crystal's structure and ground state.", "r²SCAN+U can choose the wrong magnetic order, or give one to a crystal that really has none."], "caution": "Some of these results are doubtful; see the notes after them.", "values": {"refractive_index_at_long_wavelengths": 2.01, "electronic_permittivity": 4.04, "refractive_index_at_589_nm": 2.17, "refractive_index_at_589_nm_by_polarisation": {"along b": 2.14, "at 37° from c": 2.17, "at 51° from a": 2.2}, "birefringence_at_long_wavelengths": 0.034, "birefringence_at_589_nm": 0.052, "abbe_number": null, "onset_of_direct_absorption_at_1_per_μm_eV": 2.31, "onset_above_band_gap_eV": 0.01, "onset_of_direct_absorption_at_10_per_μm_eV": 2.48, "direct_absorption_at_589_nm_per_μm": 0, "efficiency_of_an_ideal_solar_cell_0.5_μm_thick_by_direct_absorption_percent": 10.9}, "structure": {"cell": {"a": 9.961, "b": 5.748, "c": 14.628, "beta": 103.05}, "sites": [["Ba", "4a", 0, 0.238, 0], ["Ba", "4a", 0.0916, 0.2512, 0.3088], ["Ba", "4a", 0.3861, 0.2512, 0.1911], ["Cr", "4a", 0.1922, 0.2483, 0.6102], ["Cr", "4a", 0.2854, 0.2507, 0.8897], ["O", "4a", 0.1112, 0.2495, 0.8461], ["O", "4a", 0.1285, 0.4928, 0.651], ["O", "4a", 0.1287, 0.0078, 0.6546], ["O", "4a", 0.138, 0.2288, 0.4929], ["O", "4a", 0.3084, 0.2674, 0.0071], ["O", "4a", 0.3548, 0.4875, 0.8473], ["O", "4a", 0.3555, 0.0099, 0.8516], ["O", "4a", 0.3666, 0.2523, 0.6494]], "relaxed_in": "r²SCAN+U (U = 1 eV on Cr)", "starting_structure": "a calculated one from the Materials Project"}, "ground_state": {"method": "r²SCAN+U", "program": "dft", "energy_above_hull_meV_per_atom": 0, "magnetic_order": "ferromagnetic"}, "notes_on_the_results": {"notes": ["Every transition is moved up by 1.73 eV, which makes the least direct gap 2.30 eV, as in HSE06. That is also its band gap.", "The transition across r²SCAN+U's least direct gap, at the zone-boundary point k = (1, 0, 0), is weak: its Kane energy 2|p|²/m is 0.01 eV, as a mean over polarisations. That is summed over the 2 transitions within about 0.03 eV of the lowest. No transition at that point up to 3.0 eV higher has a mean Kane energy of 1 eV.", "The polarisations' onsets lie close together: their spread, from where one reaches 1 per μm to where all do, is 0.05 eV.", "Up to 9 eV, the mean ε₂, smoothed by 0.1 eV, has 5 peaks, of which the lowest in energy and the most prominent are 2.3 at 2.5 eV, 1.9 at 5.2 eV, 2.1 at 6.0 eV and 5.0 at 7.5 eV.", "The mean index rises by 0.0800 from 656 to 486 nm, for an Abbe number of 14.7, which doesn't count, since the crystal absorbs at or near those wavelengths.", "Sunlight (AM1.5G) offers 9.0 mA/cm² above the band gap of 2.30 eV, of which a film 500 nm thick on a mirror, with no reflection at its front, absorbs 6.0. With only the radiative loss of a perfect absorber with that gap, a film's efficiency would be 10.9%. That is as uncertain as the absorption near the edge.", "The shift exceeds the gap that it corrects, so the strength of the absorption near the edge is uncertain. Where that absorption is strong, the index is uncertain too, even at long wavelengths. In a magnet one shift for all transitions is crude, and those within an ion's own shell, which colour many such crystals, are missing.", "The remaining notes are on the crystal's structure and ground state.", "The crystal's relaxation began in space group P1 with 26 atoms in the primitive cell, and ended within 0.03 Å of the higher symmetry of space group Cc.", "In our tests on oxides of tetravalent or pentavalent Cr, so narrow a gap in r²SCAN with a U was typically a quarter of HSE06's. So it may be several times too narrow, though the only one that we could set against measurement was too wide."]}, "run_times": {"this_property": ["HSE06 single point with band energies (26 atoms, 24 k-points, bands at 10 k-points, spin-polarised): 3.2 min on 16 vCPUs (AMD EPYC).", "r²SCAN+U single point with independent-particle optics (26 atoms, 112 k-points, 242 bands, k·p interpolation between the k-points, spin-polarised): 5.0 min on 16 vCPUs (AMD EPYC).", "r²SCAN+U single point with independent-particle optics (26 atoms, 112 k-points, 1 k-point for the optics, 85 empty bands, spin-polarised): 5.0 min on 16 vCPUs (AMD EPYC).", "Together these used 3.5 vCPU-hours."]}}